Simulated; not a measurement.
{"formula": "MgNb2Ir3Sb3", "space_group": "Cc", "property": "orbital make-up of the electronic states", "method": {"name": "r²SCAN, with Löwdin's projections of the states", "program": "our DFT code", "known_error": "In our tests on 61 crystals, our DFT code and VASP agreed within 0.05 eV on a centre and 1 point on a share nine times in ten, but another choice of orbitals often changes a share by 10 to 60% of itself, and typically moves a centre by 0.1 eV, or by 0.3 for an early metal's d and 0.7 for a metal's p."}, "notes": ["Our DFT code projects the states on free atoms' orbitals, made orthogonal by Löwdin's method, and our own script averages over energy, so counts and shares are approximate.", "A shell's centre is the mean energy of the middle 80% of its filled states, over all its element's atoms, and its marks are the means around their 10% and 90% points. Its count includes its share of the bonds, so a formally empty shell has one too.", "Energies are from the valence-band top, and states are counted down to −12 eV, or −17 for Nb 4d, Sb 5s and Sb 5p. A shell may have gaps between its marks, so its centre is a mean and needn't be a level. Weight in a distant band can pull a mark far out, and the centre too.", "The shares of the highest filled and the lowest empty state are means over any states that are degenerate with them. Those within 0.3 eV can differ, since a flatter band nearby can outweigh that state.", "The rest of the states lies in shells that aren't named, such as most elements' outer s, or in no orbital, as between the atoms. Most metals' empty p shells aren't projected on, so their neighbours' counts and shares take in part of that weight.", "These states are calculated without spin–orbit coupling, which would split Ir 5d and Sb 5p."], "caution": "The crystal's structure or ground state is in some doubt; see the notes after the results.", "structure": {"cell": {"a": 7.61, "b": 13.176, "c": 7.618, "beta": 109.52}, "sites": [["Mg", "4a", 0, 0.0856, 0], ["Nb", "4a", 0.0024, 0.2514, 0.505], ["Nb", "4a", 0.0046, 0.4169, 0.005], ["Ir", "4a", 0.3649, 0.407, 0.1148], ["Ir", "4a", 0.3722, 0.2408, 0.6367], ["Ir", "4a", 0.3953, 0.0833, 0.1361], ["Sb", "4a", 0.2417, 0.0776, 0.7562], ["Sb", "4a", 0.2506, 0.247, 0.2576], ["Sb", "4a", 0.2654, 0.4198, 0.7484]], "relaxed_in": "r²SCAN", "starting_structure": "a calculated one from the Open Quantum Materials Database"}, "values": {"filled_shells": {"Nb 4d": {"electrons_per_atom": 4.1, "centre_eV": -2.58, "lower_mark_eV": -5.8, "upper_mark_eV": -0.6}, "Ir 5d": {"electrons_per_atom": 8.2, "centre_eV": -3.14, "lower_mark_eV": -5.0, "upper_mark_eV": -1.3}, "Sb 5s": {"electrons_per_atom": 1.6, "centre_eV": -10.21, "lower_mark_eV": -11.1, "upper_mark_eV": -5.5}, "Sb 5p": {"electrons_per_atom": 3.6, "centre_eV": -3.81, "lower_mark_eV": -6.0, "upper_mark_eV": -0.8}}, "shares_within_0.3_eV_of_the_valence_band_top_percent": {"Nb 4d": 33, "Ir 5d": 31, "Sb 5p": 23, "Sb 5s": 1, "the rest": 11}, "shares_within_0.3_eV_of_the_conduction_band_bottom_percent": {"Nb 4d": 81, "Ir 5d": 8, "Sb 5p": 4, "Sb 5s": 4, "the rest": 4}, "shares_of_the_highest_filled_state_percent": {"Ir 5d": 34, "Nb 4d": 31, "Sb 5p": 21, "Sb 5s": 2, "the rest": 12}, "shares_of_the_lowest_empty_state_percent": {"Nb 4d": 86, "Sb 5s": 5, "Ir 5d": 3, "Sb 5p": 2, "the rest": 3}}, "ground_state": {"method": "r²SCAN", "program": "our DFT code", "energy_above_hull_meV_per_atom": 0, "magnetic_order": "none"}, "notes_on_the_results": {"notes": ["The remaining notes are on the crystal's structure and ground state.", "Without spin–orbit coupling, a narrow gap in r²SCAN of a compound of Sb, Te, Hg or Tl can be too wide as well as too narrow."]}, "run_times": {"this_property": ["Our DFT code, r²SCAN single point with density of states (18 atoms, 100 k-points, 648-point k-mesh for the density of states): 2.1 min on 16 vCPUs (AMD EPYC)."]}}